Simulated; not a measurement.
{"material": "amorphous Zr₇₁Si₁₅Ti₁₄ oxide", "family": "amorphous high-κ oxides", "design": {"base": "Zr", "second": "Si", "second_percent": 15, "third": "Ti", "third_percent": 14, "fourth": null, "fourth_percent": 0, "nitrogen": 0}, "nominal_atomic_percent": {"O": 66.67, "Si": 5.0, "Ti": 4.67, "Zr": 23.67}, "method": "One cell of this glass, which learned potentials quenched from the melt and DFT then relaxed. One cell's values scatter about the glass's. Springs kept the hot anions from pairing. So fast a quench leaves more disorder than a real glass has, and the composition may really crystallise or unmix. VASP then calculated the cells in r²SCAN+rVV10 at one k-point, without spin. A cell counts as relaxed if no force is over 0.15 eV/Å. A learned potential proposes how the ions follow a strain or a field, and directions in which it slides are pinned. That can leave one cell's modulus a fifth too high. The moduli are Voigt's averages, an upper bound. Neighbours are counted within 1.32 times the cation's usual distance to its three nearest anions, and their means are over the cations. The mean bond length averages each kind of bond's median. The formation energy is from the elements' crystals and molecules, whose runs had their own cutoff and k-meshes, with no correction. The electrons' responses are plain r²SCAN's. The spectrum is of independent electrons on a finer mesh, with the empty bands raised by HSE06's shift. Tauc's line is fitted where α is 30,000 to 200,000 per cm, and no gap is given where it ends well below the cells' lowest transitions. The index is at 633 nm, from ε∞ in a finite field, with that spectrum's dispersion.", "check_against_measurements": {"summary": "Against measurements on dense films and bulk glasses of oxides and oxynitrides, this method's mean error, and its root-mean-square error in a change, were: density 1% low and 5% (45 cases); Young's modulus 18% low and 21% (29 cases); index 1% high and 3% (34 cases); dielectric constant κ 3% low and 37% (76 cases); Tauc gap 13% low and 23% (31 cases, and 1 with no value). Over amorphous materials of all sorts, they were 1% high and 2% for 50 bond lengths, and 1% high and 13% for 53 coordination numbers. No formation energy or thermal conductivity was compared.", "properties": {"density": {"bar": "met", "least_change_taken_as_resolved": "12%"}, "Young's modulus": {"bar": "missed, with an error in a change of 21% (23% among films), against a bar of 11% and 64% for predicting no change", "least_change_taken_as_resolved": "26%"}, "refractive index": {"bar": "missed, with an error in a change of 4.1% among films, against a bar of 3.5% and 19% for predicting no change", "least_change_taken_as_resolved": "7%"}, "dielectric constant κ": {"bar": "missed, with an error in a change of 37% (45% among films), against a bar of 15% and 90% for predicting no change", "least_change_taken_as_resolved": "57%"}, "Tauc gap": {"bar": "missed, with an error in a change of 23%, against a bar of 9% and 39% for predicting no change", "least_change_taken_as_resolved": "26%"}, "mean bond length": {"bar": "missed, with an error in a change of 2.7% among films, against a bar of 2% and 22% for predicting no change", "least_change_taken_as_resolved": "4%"}, "mean coordination number": {"bar": "missed, with an error in a change of 13% (15% among films), against a bar of 10% and 69% for predicting no change", "least_change_taken_as_resolved": "17%"}}}, "known_limit": "In the comparison with measurements, five of nine films with much La or Zr had a calculated κ of 1.6 to 1.8 times the measured one, though two of LaLuO₃ had a third too little. So a rise in κ that comes from adding either may not be real.", "atoms_in_the_cell": {"O": 68, "Si": 5, "Ti": 5, "Zr": 24}, "density_g_per_cm3": 4.63, "youngs_modulus_gpa": 101.336, "mean_coordination": 5.882, "mean_bond_length_angstrom": 2.052, "formation_energy_ev_per_atom": -3.477, "static_dielectric_constant": 18.046, "refractive_index": 2.079, "tauc_gap_ev": 4.553, "bulk_modulus_gpa": 66.59, "shear_modulus_gpa": 40.652, "electronic_dielectric_constant": 4.173, "hse06_gap_between_levels_at_gamma_ev": 4.658, "failures": [], "structure_from_the_learned_potential": {"cubic_cell_side_angstrom": 10.97, "positions_angstrom": {"O": [[10.711, 8.323, 0.078], [0.595, 2.526, 1.692], [1.925, 9.097, 5.3], [5.685, 9.529, 9.539], [6.01, 1.494, 8.839], [8.085, 9.252, 2.699], [3.973, 9.485, 3.985], [8.214, 3.021, 7.29], [7.71, 0.067, 0.199], [5.009, 9.519, 6.732], [7.543, 2.999, 3.828], [8.312, 5.814, 9.709], [5.512, 6.919, 8.943], [2.054, 6.463, 1.941], [3.28, 7.396, 7.316], [0.797, 8.184, 7.85], [10.096, 1.602, 6.262], [2.714, 3.817, 2.995], [1.317, 5.285, 7.304], [3.58, 0.94, 10.088], [2.048, 1.047, 5.907], [3.376, 3.402, 6.911], [9.255, 8.01, 4.657], [2.176, 8.99, 1.888], [4.363, 1.019, 6.978], [0.21, 2.369, 10.101], [6.535, 7.987, 5.075], [7.34, 6.631, 7.092], [2.786, 9.98, 7.866], [10.074, 4.562, 0.927], [0.673, 5.942, 10.582], [5.649, 8.63, 1.451], [8.935, 0.797, 4.267], [7.586, 5.037, 1.411], [10.211, 4.248, 8.544], [2.722, 8.156, 9.761], [9.646, 0.182, 8.964], [9.337, 6.936, 2.166], [0.802, 6.97, 4.609], [5.291, 4.222, 2.448], [10.941, 4.797, 3.264], [7.664, 5.65, 4.139], [2.414, 0.87, 1.971], [6.329, 1.704, 1.664], [6.674, 1.641, 5.68], [9.734, 6.181, 6.392], [10.814, 9.002, 3.01], [1.254, 3.216, 5.322], [8.856, 2.398, 1.921], [2.219, 3.711, 10.93], [6.118, 4.345, 8.189], [5.41, 6.07, 0.323], [4.344, 7.034, 3.5], [5.777, 3.735, 10.803], [8.253, 8.299, 10.664], [5.141, 3.517, 5.032], [0.489, 0.649, 3.897], [9.486, 3.899, 5.023], [3.884, 1.226, 4.195], [4.814, 5.865, 6.047], [2.559, 5.414, 5.104], [3.386, 5.067, 8.915], [0.864, 10.808, 0.014], [10.363, 10.089, 5.879], [1.167, 2.531, 7.96], [9.83, 10.964, 1.449], [8.639, 2.551, 10.114], [6.314, 10.953, 3.521]], "Si": [[9.367, 8.311, 3.047], [10.317, 0.477, 5.077], [2.022, 2.51, 6.598], [6.036, 4.758, 1.117], [2.351, 8.45, 8.199]], "Ti": [[5.116, 5.182, 9.483], [8.016, 6.837, 5.355], [3.13, 5.451, 6.902], [9.988, 2.779, 0.602], [8.42, 2.406, 5.412]], "Zr": [[6.244, 8.043, 10.657], [7.962, 0.427, 2.306], [6.829, 1.874, 10.606], [9.493, 6.552, 0.156], [5.531, 2.649, 6.974], [8.847, 4.415, 2.977], [1.203, 4.38, 9.211], [5.708, 2.059, 3.654], [5.82, 8.959, 3.375], [4.287, 5.085, 4.068], [8.414, 5.041, 7.92], [1.298, 4.58, 1.669], [3.482, 10.501, 5.711], [0.291, 5.073, 5.294], [2.114, 1.994, 3.708], [9.953, 2.078, 8.352], [4.546, 10.894, 8.693], [2.505, 7.905, 3.619], [1.99, 1.568, 0.068], [5.45, 7.586, 6.935], [9.511, 10.089, 10.601], [0.775, 10.534, 2.048], [0.106, 8.279, 5.962], [1.627, 7.731, 0.351]]}}, "structure_relaxed_by_dft": {"cubic_cell_side_angstrom": 10.946, "positions_angstrom": {"O": [[10.729, 8.294, 0.148], [0.611, 2.514, 1.68], [1.894, 9.036, 5.334], [5.745, 9.484, 9.458], [6.008, 1.483, 8.803], [8.033, 9.204, 2.709], [3.94, 9.437, 4.005], [8.198, 3.027, 7.256], [7.723, 0.074, 0.19], [4.989, 9.538, 6.73], [7.526, 2.97, 3.797], [8.287, 5.855, 9.691], [5.5, 6.891, 8.928], [2.083, 6.419, 1.98], [3.271, 7.404, 7.311], [0.777, 8.144, 7.873], [10.08, 1.611, 6.231], [2.742, 3.807, 2.975], [1.305, 5.276, 7.24], [3.597, 0.894, 10.073], [2.019, 1.055, 5.887], [3.375, 3.434, 6.878], [9.193, 7.987, 4.686], [2.156, 8.928, 1.945], [4.321, 1.042, 6.957], [0.216, 2.349, 10.073], [6.498, 7.969, 5.083], [7.31, 6.628, 7.097], [2.754, 9.98, 7.85], [10.051, 4.544, 0.918], [0.707, 5.914, 10.604], [5.615, 8.649, 1.413], [8.914, 0.788, 4.244], [7.589, 5.086, 1.387], [10.193, 4.254, 8.552], [2.745, 8.17, 9.756], [9.646, 0.2, 8.938], [9.343, 6.906, 2.204], [0.701, 6.957, 4.582], [5.309, 4.205, 2.426], [10.933, 4.75, 3.239], [7.619, 5.616, 4.124], [2.41, 0.84, 1.953], [6.307, 1.684, 1.652], [6.655, 1.63, 5.656], [9.676, 6.136, 6.403], [10.757, 9.021, 3.083], [1.284, 3.245, 5.289], [8.833, 2.384, 1.893], [2.234, 3.682, 10.883], [6.084, 4.341, 8.162], [5.366, 6.064, 0.325], [4.388, 7.014, 3.471], [5.808, 3.741, 10.765], [8.272, 8.297, 10.695], [5.137, 3.515, 5.018], [0.487, 0.643, 3.884], [9.464, 3.881, 4.986], [3.858, 1.226, 4.177], [4.804, 5.877, 6.042], [2.559, 5.53, 5.027], [3.356, 5.088, 8.868], [0.846, 10.762, 0.01], [10.322, 10.07, 5.889], [1.172, 2.547, 7.939], [9.81, 10.909, 1.468], [8.621, 2.567, 10.07], [6.279, 10.923, 3.514]], "Si": [[9.331, 8.289, 3.076], [10.297, 0.47, 5.064], [2.029, 2.522, 6.573], [6.039, 4.768, 1.1], [2.329, 8.452, 8.202]], "Ti": [[5.088, 5.172, 9.454], [7.959, 6.804, 5.353], [3.122, 5.492, 6.86], [9.972, 2.765, 0.578], [8.39, 2.391, 5.386]], "Zr": [[6.259, 8.02, 10.628], [7.938, 0.407, 2.299], [6.824, 1.859, 10.584], [9.485, 6.537, 0.187], [5.51, 2.65, 6.958], [8.833, 4.398, 2.951], [1.212, 4.383, 9.172], [5.686, 2.026, 3.639], [5.783, 8.921, 3.354], [4.303, 5.067, 4.036], [8.4, 5.04, 7.916], [1.308, 4.566, 1.642], [3.432, 10.476, 5.707], [0.269, 5.067, 5.269], [2.099, 2.002, 3.675], [9.941, 2.074, 8.326], [4.574, 10.86, 8.649], [2.498, 7.817, 3.678], [2.002, 1.541, 0.058], [5.445, 7.604, 6.936], [9.539, 10.059, 10.578], [0.776, 10.479, 2.053], [0.062, 8.256, 5.974], [1.675, 7.694, 0.382]]}}, "run_times": ["melt and quench on the learned potential PET-MAD-S 1.6 (with VASP's single points, to correct its pressure), 6 runs (99 to 102 atoms): 4,542 to 6,362 s each on 4 vCPUs (AMD EPYC, Intel Xeon).", "r²SCAN+rVV10 relaxation in VASP, 6 runs (99 to 102 atoms): 411 to 1,096 s each on 16 vCPUs (AMD EPYC, Intel Xeon).", "r²SCAN response to a field in VASP, 4 runs (99 to 102 atoms): 910 to 2,639 s each on 16 vCPUs (AMD EPYC, Intel Xeon).", "r²SCAN+rVV10 force constants in VASP, 4 runs (99 to 102 atoms): 492 to 772 s each on 16 vCPUs (AMD EPYC, Intel Xeon).", "r²SCAN+rVV10 elastic constants in VASP, 5 runs (99 to 102 atoms): 675 to 1,701 s each on 16 vCPUs (AMD EPYC, Intel Xeon).", "HSE06 levels in VASP, 4 runs (99 to 102 atoms): 115 to 286 s each on 16 vCPUs (AMD EPYC, Intel Xeon).", "r²SCAN optical spectrum in VASP, 4 runs (99 to 102 atoms): 629 to 1,255 s each on 16 vCPUs (AMD EPYC, Intel Xeon).", "r²SCAN+rVV10 elastic constants in VASP, with no result: 1,031 s on 16 vCPUs (Intel Xeon)."]}